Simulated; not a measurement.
{"formula": "Sc2Te3", "space_group": "Fddd", "property": "vacancy", "of": {"defect": "Te vacancy", "site": ["Te", "32h", 0.1247, 0.3749, 0.5419], "charge": 0}, "method": {"name": "r²SCAN+rVV10 supercell, relaxed in a fixed cell", "program": "dft", "known_error": "In 25 pure metals the vacancy's energy was 0.3 eV from the measured one on average and up to 1.1 eV off, and five vacancies other than O's in compounds with a gap were 0.2 to 1.1 eV too low; no alloy or metallic compound was checked, and of magnetic compounds only two oxides, whose O vacancies were 0.3 and 0.9 eV too high."}, "notes": ["It is in a supercell of 60 atoms that repeats every 11.7 Å.", "In the compound the chemical potential of Te is at most its element's, and wherever it is lower, the vacancy costs less by as much.", "This functional tends to spread electrons that may really be localised, with a distortion and a deep level, and no starting structure was made to localise one.", "Only the neutral defect was calculated, though in a crystal with a gap a charged one may cost less.", "An element's sites are numbered in the order in which the structure lists them.", "The values leave out spin–orbit coupling.", "The remaining notes are on the crystal's structure and ground state.", "With spin–orbit coupling a gap in r²SCAN+rVV10 is usually too narrow, so it needn't be nearer the real one than the gap without."], "caution": "Some of these results are doubtful; see the notes after them.", "values": {"formation_energy_with_its_atom_put_in_its_element_eV": 2.97, "the_same_with_no_atom_moved_eV": 3.68, "element_as": "trigonal Te (space group P3_121)", "change_of_net_moment_muB": 0.0}, "structure": {"origin_choice": 2, "cell": {"a": 8.255, "b": 11.661, "c": 24.681}, "sites": [["Sc", "16g", 0.125, 0.125, 0.0428], ["Sc", "16g", 0.125, 0.125, 0.3746], ["Te", "16e", 0.378, 0.125, 0.125], ["Te", "32h", 0.1247, 0.3749, 0.5419]], "relaxed_in": "r²SCAN+rVV10", "starting_structure": "a measured one from the Crystallography Open Database"}, "ground_state": {"method": "r²SCAN+rVV10", "program": "dft", "energy_above_hull_meV_per_atom": 0, "magnetic_order": "none"}, "notes_on_the_results": {"notes": ["Of the sites that DFT relaxed, the cheapest is Te2.", "Relaxing moves the nearest atoms: 4 Sc by 0.33 Å outwards on average.", "The crystal's gap in r²SCAN+rVV10 is 0.24 eV, and the vacancy leaves 2.0 electrons in the conduction band or near it. Electrons or holes crowd the band of so small a cell, and an estimate of that, 0.45 eV, has been taken off the energy. Even so, the vacancy's energy can lie 0.5 eV from a lone one's.", "A learned potential (PET-OMat) gave DFT its first guesses, and found no other low minimum by pushing the atoms around this vacancy. From the undistorted crystal, DFT reached the same energy. Also relaxed: Te1, 0.09 eV higher (its largest move is Sc's 0.33 Å and its highest filled level lies about 0.5 eV above the valence band).", "The remaining notes are on the crystal's structure and ground state.", "In r²SCAN+rVV10, a gap as narrow as this crystal's is often half the real one, or less."]}, "run_times": {"this_property": ["The learned potential PET-OMat, relaxations of a supercell with a vacancy (59 atoms, 2 defect positions): 30 s on 16 vCPUs (Intel Xeon).", "r²SCAN+rVV10 relaxation in a fixed cell, 5 runs (2×2×2 k-mesh): from 47 s (59 atoms, 4 steps) to 77 s (59 atoms, 6 steps) on 16 vCPUs (AMD EPYC), summing to 4.9 min.", "r²SCAN+rVV10 single point, 13 runs: from 16 s (20 atoms, 135 k-points) to 2.2 min (59 atoms, 45 k-points) on 16 vCPUs, summing to 14 min.", "r²SCAN+rVV10 single point (20 atoms, 24 k-points): 17 s on 4 vCPUs (AMD EPYC).", "Together these used 5.3 vCPU-hours.", "Its runs, timed or not, include those on the perfect crystal, but not any shared ones behind its element's energy."]}}